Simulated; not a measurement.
{"formula": "HoIrSn", "space_group": "P-62m", "property": "orbital make-up of the electronic states", "method": {"name": "r²SCAN, with Löwdin's projections of the states", "program": "our DFT code", "known_error": "In our tests on 61 crystals, our DFT code and VASP agreed within 0.05 eV on a centre and 1 point on a share nine times in ten, but another choice of orbitals often changes a share by 10 to 60% of itself, and typically moves a centre by 0.1 eV, or by 0.3 for an early metal's d and 0.7 for a metal's p."}, "notes": ["Our DFT code projects the states on free atoms' orbitals, made orthogonal by Löwdin's method, and our own script averages over energy, so counts and shares are approximate.", "A shell's centre is the mean energy of the middle 80% of its filled states, over all its element's atoms, and its marks are the means around their 10% and 90% points. Its count includes its share of the bonds, so a formally empty shell has one too.", "Energies are from the Fermi level, and states are counted down to −12 eV, or −17 for Ho 5d, Sn 5s and Sn 5p. A shell may have gaps between its marks, so its centre is a mean and needn't be a level. Weight in a distant band can pull a mark far out, and the centre too.", "Densities of states are of both spins, and are converged to about 5%, except beside narrow peaks and in dips. Those at the Fermi level are averaged over about 0.1 eV, so beside a steep edge they take in its tail.", "The rest of the states lies in shells that aren't named, such as most elements' outer s, or in no orbital, as between the atoms. Most metals' empty p shells aren't projected on, so their neighbours' counts and shares take in part of that weight.", "The d shell of Ho is wide enough to take in part of the neighbours' states, so its weight in the filled states and at the Fermi level can be too high.", "These states are calculated without spin–orbit coupling, which would split Ir 5d and Sn 5p.", "The remaining notes are on the crystal's structure and ground state.", "Ho is calculated as trivalent, with its 4f electrons held in the core, so their moment and levels are left out. Its PAW file is pslibrary's, regenerated with an added f projector that was set by agreement with VASP.", "The ground state's values with spin–orbit coupling are our DFT code's without it, plus the changes that VASP finds in r²SCAN, since our DFT code can't add it with our PAW files that hold 4f electrons in the core."], "caution": "The crystal's structure or ground state is in some doubt; see the notes after the results.", "values": {"filled_shells": {"Ho 5d": {"electrons_per_atom": 2.1, "centre_eV": -2.67, "lower_mark_eV": -6.5, "upper_mark_eV": -0.4}, "Ir 5d": {"electrons_per_atom": 8.1, "centre_eV": -2.5, "lower_mark_eV": -4.0, "upper_mark_eV": -1.2}, "Sn 5s": {"electrons_per_atom": 1.3, "centre_eV": -7.97, "lower_mark_eV": -9.7, "upper_mark_eV": -3.4}, "Sn 5p": {"electrons_per_atom": 2.7, "centre_eV": -3.2, "lower_mark_eV": -5.8, "upper_mark_eV": -0.5}}, "states_at_the_fermi_level_per_eV_per_atom": 0.62, "mean_states_per_eV_per_atom_in_ranges_from_the_fermi_level": {"−1.5 to 0 eV": 0.6, "−0.3 to 0 eV": 0.69, "0 to 0.3 eV": 0.46, "0 to 1.5 eV": 0.32}, "shares_at_the_fermi_level_percent": {"Ho 5d": 33, "Sn 5p": 30, "Ir 5d": 27, "Sn 5s": 1, "the rest": 9}, "states_at_the_fermi_level_per_eV_per_atom_of_its_element": {"Ho 5d": 0.61, "Ir 5d": 0.5, "Sn 5s": 0.018, "Sn 5p": 0.55}}, "structure": {"cell": {"a": 7.46, "c": 3.874}, "sites": [["Ho", "3f", 0.4052, 0, 0], ["Ir", "1a", 0, 0, 0], ["Ir", "2d", "1/3", "2/3", 0.5], ["Sn", "3g", 0.7388, 0, 0.5]], "relaxed_in": "r²SCAN", "starting_structure": "a calculated one from the Materials Project"}, "ground_state": {"method": "r²SCAN", "program": "our DFT code", "energy_above_hull_meV_per_atom": 0, "magnetic_order_without_4f_moments": "none"}, "notes_on_the_results": {"notes": ["Within 1.5 eV of the Fermi level the density of states, per eV and atom and averaged over about 0.1 eV, is highest (0.73) at −0.10 eV. Within 1.5 eV of the Fermi level it is lowest (0.17) at +1.10 eV.", "The remaining notes are on the crystal's structure and ground state.", "Learned potentials relaxed some other structures of this formula and put them higher, and DFT didn't calculate them, so one may still be lower."]}, "run_times": {"this_property": ["Our DFT code, r²SCAN single point with density of states (9 atoms, 324 k-points, 1,700-point k-mesh for the density of states): 23 s on 16 vCPUs (AMD EPYC)."]}}